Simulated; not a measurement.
{"formula": "LaIr2In5", "space_group": "Immm", "property": "plasma frequency and Fermi velocity", "method": {"name": "r²SCAN", "program": "The DFT code and BoltzTraP2 26.3.1", "known_error": "In our tests on 28 metals, its plasma frequencies missed the measured ones by 13% in the median and were mostly too high, most of all in the magnets Fe and FeSn, at 1.7 and 2.6 times the measured."}, "notes": ["BoltzTraP2 interpolated the bands from 1319 irreducible k-points. The sums over the Fermi surface are at 300 K, without spin–orbit coupling. The plasma frequency is Drude's, unscreened. All electrons are taken to have one mean free path λ, which isn't calculated. Correlations that make electrons heavier are left out."], "structure": {"cell": {"a": 4.252, "b": 8.216, "c": 10.358}, "sites": [["La", "2a", 0, 0, 0], ["Ir", "4j", 0.5, 0, 0.2446], ["In", "2d", 0.5, 0, 0.5], ["In", "8l", 0, 0.192, 0.3443]], "relaxed_in": "r²SCAN", "starting_structure": "a calculated one from the Alexandria database"}, "values": {"plasma_frequency_eV": 4.27, "rms_fermi_velocity_1e5_m_per_s": 5.89, "resistivity_times_mean_free_path_1e-16_ohm_m2": 17.2, "lowest_plasma_frequency_eV": 3.79, "highest_plasma_frequency_eV": 4.55, "resistivity_times_mean_free_path_along_best_axis_1e-16_ohm_m2": 15.5, "resistivity_times_mean_free_path_along_worst_axis_1e-16_ohm_m2": 20.4}, "ground_state": {"method": "r²SCAN", "program": "dft", "energy_above_hull_meV_per_atom": 42, "magnetic_order": "none"}, "notes_on_the_results": {"notes": ["The plasma frequency is 4.55 eV along a, 4.42 along c and 3.79 along b, with a root mean square of 4.27. On their own k-mesh, these sums have 0.45 states per eV and atom at the Fermi level.", "The resistivity times λ is 15.5 × 10⁻¹⁶ Ω m² along a, 16.5 along c and 20.4 along b, with a harmonic mean of 17.2."]}, "run_times": {"this_property": ["r²SCAN single point with band energies (8 atoms, 288 k-points, bands at 78 k-points): 20 s on 4 vCPUs (AMD EPYC).", "r²SCAN single point with band energies, 6 runs (8 atoms, 288 k-points): from 10 s (bands at 192 k-points) to 36 s (bands at 1,319 k-points) on 16 vCPUs (AMD EPYC), summing to 1.8 min.", "BoltzTraP2, band interpolation and Boltzmann transport, 4 runs (8 atoms, 5 bands): from 6 s (524 irreducible k-points) to 15 s (1,319 irreducible k-points) on 4 vCPUs (AMD EPYC), summing to 35 s.", "Together these used 33 vCPU-minutes."]}}